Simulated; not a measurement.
{"formula": "Ti4Co5In", "space_group": "P4/mmm", "property": "magnetocrystalline anisotropy and orbital moments", "method": {"name": "r²SCAN with spin–orbit coupling, in the projected form, by second variation, summed by tetrahedra", "program": "dft", "known_error": "On 20 ferromagnetic metals in our tests, given their measured structures and orders, it had the measured easy direction for 16 and the anisotropy constant within a factor of two for 10, but another order can reverse its sign. r²SCAN has no unique form for spins that can tilt. On 60 random magnets with small cells, in the DFT code but with smearing, older PAW data and coarser k-meshes, the spin–orbit part in its multicollinear form, which we trust less, differed from the projected form's by a median of 21%, and had the other sign for 6. In the projected form, second variation came within 10% of self-consistent runs for 56 of the 58 of those that had both."}, "notes": ["The anisotropy is for 0 K, and includes the dipolar energy. We haven't tested the orbital moments against measurements.", "An element's sites are numbered as they come in the structure.", "The remaining notes are on the crystal's structure and ground state.", "r²SCAN puts the magnetic metals Cr, Fe and Co too low in energy beside many of their compounds, so one that has been made can seem unstable, most of all where that element is among its competing phases.", "r²SCAN can give a metal moments that are too large, or that the real one lacks, and can choose the wrong order."], "structure": {"cell": {"a": 3.007, "c": 15.143}, "sites": [["Ti", "2g", 0, 0, 0.0989], ["Ti", "2g", 0, 0, 0.2968], ["Co", "1c", 0.5, 0.5, 0], ["Co", "2h", 0.5, 0.5, 0.1954], ["Co", "2h", 0.5, 0.5, 0.3836], ["In", "1b", 0, 0, 0.5]], "relaxed_in": "r²SCAN", "starting_structure": "a calculated one from the Alexandria database"}, "values": {"anisotropy_constant_MJ_per_m3": -0.24, "anisotropy_energy_meV_per_magnetic_atom": -0.042, "easy_plane_at_right_angles_to": "c", "direction_is_clear_of_the_k_point_error": true, "field_that_turns_it_out_of_the_plane_T": 1.7, "spin_magnetisation_T": 0.36, "orbital_moments_μB": {"spins along c": {"Ti1": -0.013, "Ti2": -0.009, "Co1": 0.044, "Co2": 0.042, "Co3": 0.042}, "spins along a": {"Ti1": -0.013, "Ti2": -0.012, "Co1": 0.044, "Co2": 0.042, "Co3": 0.044}}}, "ground_state": {"method": "r²SCAN", "program": "dft", "energy_above_hull_meV_per_atom": 29, "magnetic_order": "ferromagnetic"}, "notes_on_the_results": {"notes": ["Spin–orbit coupling is added to the collinear state by second variation. In r²SCAN the spin moments within atomic spheres are Ti1 −0.34, Ti2 −0.29, Co1 1.45, Co2 1.40, Co3 1.21 μB. The magnetic atoms are taken to be those of Co1, Co2 and Co3.", "The spins lie in the plane at right angles to c. Along c they cost 0.042 meV per magnetic atom more, so K = −0.244 MJ/m³, to within about 0.025 from the k-points and how they are summed.", "In meV per magnetic atom, the energy along a less that along c is made of −0.042 from spin–orbit coupling in second variation with smearing, −0.001 from removing the smearing and +0.001 from the dipolar fields between the atoms (without a sample's shape). Half the change in each element's spin–orbit energy is Ti +0.000, Co −0.020, In −0.021. That splits what two elements cause together equally between them, and would add up to the first part if second order were exact.", "Orbital moments are means over a site's atoms, projected on orthogonalised (Löwdin) atomic orbitals, in second variation, and positive where parallel to the atom's spin.", "As a magnet it has no easy axis, and so no magnetic hardness.", "The dipolar part is summed over the spin density of the run without spin–orbit coupling. It leaves out each atom's field on itself, taking an atom to be all the points that lie nearest to it.", "In its projected form, r²SCAN sees the spin density only along the direction that is being tested, so a tilt of the spins away from that direction has no exchange field.", "The finest k-mesh has 2,304 points. The directions' energies are summed on it by tetrahedra, which have no smearing but converge more slowly with the k-mesh. The density, the spin and orbital moments and the elements' shares have a Gaussian smearing of 0.1 eV. The PAW data and the cutoff, of 561 eV, are the defaults of the DFT code."]}, "run_times": {"this_property": ["r²SCAN single point (10 atoms, 288 k-points, spin-polarised): 26 s on 4 vCPUs (Intel Xeon).", "NumPy and SciPy, dipolar sum over the spin density: 6 s on 4 vCPUs (Intel Xeon).", "r²SCAN single point with force-theorem magnetic anisotropy, continued from the converged state (10 atoms, 288 k-points, 2,304-point k-mesh for the non-self-consistent bands, spin-polarised): 4.0 min on 4 vCPUs (Intel Xeon).", "Together these used 18 vCPU-minutes."]}}